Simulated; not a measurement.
{"formula": "Ag2BeGeO4", "space_group": "I-4", "property": "band gap under pressure", "method": {"name": "r²SCAN, from cells of slightly less and more volume with the shape and atoms relaxed, at 0 K", "program": "dft", "known_error": "In our tests of r²SCAN on nine mostly stiff crystals without moments, the gap's dE/d ln V was on average 1.0 eV from the measured one and its dE/dP 7 meV per GPa, though a soft crystal's error per GPa can be many times that."}, "notes": ["The remaining notes are on the crystal's structure and ground state.", "r²SCAN puts Cu's and Ag's filled d levels too high, so such a compound's gap is typically 0.8 to 1.5 eV too narrow, and can close."], "caution": "Some of these results are doubtful; see the notes after them.", "structure": {"cell": {"a": 4.955, "c": 7.67}, "sites": [["Ag", "2a", 0, 0, 0], ["Ag", "2c", 0, 0.5, 0.25], ["Be", "2b", 0, 0, 0.5], ["Ge", "2d", 0, 0.5, 0.75], ["O", "8g", 0.134, 0.2408, 0.6194]], "relaxed_in": "r²SCAN", "starting_structure": "a calculated one from the Alexandria database"}, "values": {"gap_slope_with_pressure_meV_per_GPa": 4.5, "gap_slope_with_log_volume_eV": -0.57, "least_direct_gap_slope_with_log_volume_eV": -0.92, "hydrostatic_bulk_modulus_GPa": 128}, "ground_state": {"method": "r²SCAN", "program": "dft", "energy_above_hull_meV_per_atom": 19, "band_gap_eV": 1.04, "magnetic_order": "none"}, "notes_on_the_results": {"notes": ["With 2% less and more volume (steps of 0.02 in ln V), and the shape and atoms relaxed, the pressure changes by +2.66 and −2.46 GPa, which is a bulk modulus of 128 GPa. Each 1% of volume changes a by 0.21% and c by 0.58%.", "The r²SCAN gap changes by +12 meV when squeezed and by −11 meV when stretched, so dE/d ln V is −0.57 eV and dE/dP is 4.5 meV per GPa.", "The least direct gap changes by +19 meV when squeezed and by −18 meV when stretched, so its dE/d ln V is −0.92 eV and its dE/dP is 7.2 meV per GPa.", "A slope of under 1 eV in the volume is within the method's error, so even its sign is unsure."]}, "run_times": {"this_property": ["r²SCAN relaxation in a fixed cell, 7 runs (8 atoms, 432 k-points): from 6 s (1 step) to 12 s (4 steps) on 16 vCPUs (AMD EPYC), summing to 58 s.", "r²SCAN single point with band energies, 3 runs (8 atoms, 5×5×5 k-mesh, bands at 42 k-points): 9 s each on 4 vCPUs (AMD EPYC), summing to 27 s.", "Together these used 17 vCPU-minutes."]}}